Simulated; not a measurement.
{"formula": "Sr3UZr2N6", "space_group": "C2/m", "property": "lattice thermal conductivity", "of": {"temperature_K": 300}, "method": {"name": "the phonons' Boltzmann equation with three-phonon, four-phonon and isotope scattering but none by electrons or spins, and wave-like tunnelling between branches, on forces from r²SCAN", "program": "The DFT code, phono3py 4.13 and FourPhonon 1.3, with our own scripts for the force constants", "known_error": "In our test on six metals, against the lattice's part in published calculations that have the electrons' scattering, three came within 15% and three were about 2 to 4 times too high, and four carbides and nitrides that we checked for their high values were 4 to 9 times too high."}, "notes": ["The crystal is taken as perfectly ordered, and any mixing of its elements on one kind of site, as in a solid solution, would usually lower the conductivity, and greatly if their masses differ widely.", "The conductivity is a mean over directions, for the perfect lattice as it is at 0 K, whether or not that survives to this temperature.", "The force constants were fitted to the forces in 58 randomly displaced supercells, without the long-range forces of Born charges, which need a gap.", "The forces are those of the antiferromagnetic state that was calculated, at 0 K. Heat that the spins carry is left out, and so is their scattering of phonons. That scattering would lower the lattice's part, above all where the spins are disordered.", "In r²SCAN the crystal has no gap, or one of under 0.1 eV. Heat that electrons carry, which is most of a good metal's, is left out, and so is their scattering of phonons. In our test, InAs, InSb and black phosphorus, whose calculated gaps are under 0.1 eV, came within 13% of their measured conductivities. Cu, TiC and θ-TaN came within 15% of the lattice's part in published calculations that have that scattering, but W was 4 times as high. Al was about 2 to 3.5 times as high as published even without it. TiN, HfN, TaC and NbC, which were checked for their high values, were 4 to 9 times as high as published lattice parts.", "The strongest bonds set the cubic forces' share, which says little of a loosely held atom.", "The carriers' medians are weighted by the heat that each mode carries, and that of the free path needn't be the product of the other two. These medians follow whichever modes still carry the heat, so more scattering can raise them.", "Branches are counted from the lowest at each wavevector.", "The phonons' mesh has 810 wavevectors, and a listed mode's share of the heat is that of all its equivalent wavevectors together. The modes nearest Γ also stand for the longer waves that the mesh misses, so their shares, and those of the lowest frequencies, depend on the mesh.", "Tunnelling between branches is in the conductivity, and is left out of the shares of the heat and of the medians.", "An element's sites are numbered in the order in which the structure lists them.", "The heat capacity and the diffusivity too are the vibrations' alone.", "The supercells' electrons are smeared by 0.2 eV, which weakens any anomaly that comes from the Fermi surface.", "Wavevectors q are in the reciprocal axes of the conventional cell.", "The vibrations are calculated without spin–orbit coupling, which can shift them with such heavy atoms.", "The remaining notes are on the crystal's structure and ground state.", "A partly filled 5f shell has several states in r²SCAN, and a calculation can end in one that is up to 0.1 eV per atom above the lowest, with another gap and another ranking of the magnetic orders. In our tests, r²SCAN's volumes for metals with moments on uranium ran from 4% too small to 7% too large. In our tests against measurement, r²SCAN bound U₂N₃ too strongly, by 0.12 to 0.15 eV per atom, though it had UN's formation energy right.", "DFT can miss strong correlation in the 5f bands of uranium, so the real states at the Fermi level may be quite different.", "r²SCAN can give a metal moments that are too large, or that the real one lacks, and can choose the wrong order."], "caution": "The crystal's structure or ground state is in some doubt; see the notes after the results.", "values": {"conductivity_W_per_m_K": 7.1, "conductivity_by_axis_W_per_m_K": {"a": 7.2, "b": 6.8, "c": 7.2}, "isotopically_pure_conductivity_W_per_m_K": 7.1, "conductivity_in_100_nm_grains_W_per_m_K": 4.8, "conductivity_by_axis_within_one_100_nm_grain_W_per_m_K": {"a": 5.0, "b": 4.8, "c": 4.6}, "frequency_below_which_heat_is_carried_in_100_nm_grains_cm-1": {"50%": 91, "90%": 179}, "percent_of_heat_by_the_lowest_three_branches_in_100_nm_grains": 65, "lattice_thermal_diffusivity_mm2_per_s": 3.0, "isochoric_heat_capacity_MJ_per_m3_K": 2.33, "heat_carriers": {"median_free_path_nm": 41, "median_speed_km_per_s": 3.2, "median_lifetime_ps": 12, "percent_of_heat_capacity_that_carries_half_the_heat": 0.99}, "frequency_below_which_heat_is_carried_cm-1": {"50%": 76, "90%": 163}, "percent_of_heat_by_frequency_cm-1": {"0 to 40": 18, "40 to 60": 20, "60 to 80": 17, "80 to 100": 15, "100 to 120": 8, "120 to 140": 6, "140 to 160": 5, "160 to 180": 4, "180 to 200": 2, "over 200": 5}, "percent_of_heat_by_branch": {"1": 17, "2": 31, "3": 28, "4": 2, "5": 2, "6": 1, "7 to 36": 19}, "modes_that_carry_the_most_heat": [{"branch": 3, "at": "q = (0, 0, 1/9)", "equivalent_wavevectors": 2, "frequency_cm-1": 40, "speed_km_per_s": 6.2, "lifetime_ps": 59, "percent_of_heat": 3.2}, {"branch": 3, "at": "q = (1/9, 0, 0)", "equivalent_wavevectors": 2, "frequency_cm-1": 41, "speed_km_per_s": 6.1, "lifetime_ps": 38, "percent_of_heat": 2.2}, {"branch": 2, "at": "q = (1/9, 0, −1/9)", "equivalent_wavevectors": 2, "frequency_cm-1": 29, "speed_km_per_s": 3.7, "lifetime_ps": 86, "percent_of_heat": 1.9}, {"branch": 3, "at": "q = (1/9, 1/5, −1/9)", "equivalent_wavevectors": 4, "frequency_cm-1": 61, "speed_km_per_s": 5.8, "lifetime_ps": 21, "percent_of_heat": 1.8}, {"branch": 3, "at": "q = (0, 1/5, 0)", "equivalent_wavevectors": 2, "frequency_cm-1": 41, "speed_km_per_s": 6.1, "lifetime_ps": 28, "percent_of_heat": 1.7}, {"branch": 3, "at": "q = (0, 1/5, 1/9)", "equivalent_wavevectors": 4, "frequency_cm-1": 54, "speed_km_per_s": 5.6, "lifetime_ps": 20, "percent_of_heat": 1.6}, {"branch": 2, "at": "q = (0, 1/5, 1/9)", "equivalent_wavevectors": 4, "frequency_cm-1": 34, "speed_km_per_s": 3.7, "lifetime_ps": 43, "percent_of_heat": 1.6}, {"branch": 3, "at": "q = (1/9, 1/5, 0)", "equivalent_wavevectors": 4, "frequency_cm-1": 57, "speed_km_per_s": 5.8, "lifetime_ps": 15, "percent_of_heat": 1.3}], "heat_capacity_weighted_anharmonic_linewidth_percent_of_frequency": 2.2, "cubic_forces_at_classical_thermal_displacements_percent_of_harmonic": 12, "four_phonon_percent_of_heat_carrying_phonons_scattering": 6, "tunnelling_percent_of_conductivity": 5}, "structure": {"cell": {"a": 5.931, "b": 10.267, "c": 6.253, "beta": 108.43}, "sites": [["Sr", "2a", 0, 0, 0], ["Sr", "4g", 0, 0.3308, 0], ["U", "2d", 0, 0.5, 0.5], ["Zr", "4h", 0, 0.1664, 0.5], ["N", "4i", 0.2338, 0, 0.6976], ["N", "8j", 0.2318, 0.334, 0.6976]], "relaxed_in": "r²SCAN", "starting_structure": "a calculated one from the Alexandria database"}, "ground_state": {"method": "r²SCAN", "program": "dft", "energy_above_hull_meV_per_atom": 1, "magnetic_order": "antiferromagnetic", "kind_of_order_is_decided_in_this_method": false}, "notes_on_the_results": {"notes": ["The conductivity would be 6% higher without four-phonon scattering, and unchanged in the relaxation-time approximation.", "Our own correction for the longest sound waves, which phono3py's mesh samples poorly, gives 11% of the conductivity.", "The grains' walls are taken to scatter every phonon. The conductivity in grains includes 0.38 W/(m K) of tunnelling, which was calculated again with the walls' scattering added to the modes' widths. The values by axis within one grain include tunnelling.", "Tunnelling isn't calculated again for the mean values without four-phonon scattering and with one isotope of each element, but is held at 0.38 W/(m K).", "By the fitted force constants, the lowest optical mode at Γ is 116 cm⁻¹, moving the atoms mostly along a, with 61% of its kinetic energy on Sr (40% on Sr2 and 21% on Sr1), 19% on Zr and 19% on U; and the lowest mode of the waves that double the cell, at q = (0, 0, 1/2), is 74 cm⁻¹, moving the atoms mostly along b, with 50% of its kinetic energy on U and 43% on Zr. A mode can be low because its atoms are heavy, so these shares needn't show which atom is held most loosely.", "A separate calculation of its harmonic spectrum, by frozen waves, found no imaginary mode at its own wavevectors.", "The remaining notes are on the crystal's structure and ground state.", "The ground state's moments on uranium are the spins alone, without the orbital moments that spin–orbit coupling brings. The real moments on uranium, and their order, may be quite different, and in many such metals they vanish.", "The magnetic order is undecided, since the lowest states are too close to rank with confidence."]}, "run_times": {"this_property": ["Drawing of randomly displaced supercells: 2 s on 4 vCPUs (AMD EPYC).", "r²SCAN single point, 62 runs (spin-polarised): from 45 s (72 atoms, 20 k-points) to 11 min (120 atoms, 20 k-points) on 16 vCPUs, summing to 4.0 h.", "phono3py and FourPhonon, phonon Boltzmann transport with three-phonon scattering and randomly sampled four-phonon processes, after a fit of force constants to given forces (12 atoms, 810 three-phonon q-points): 7.3 min on 16 vCPUs (Intel Xeon).", "Together these used 65 vCPU-hours."]}}